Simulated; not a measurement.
{"formula": "PdPtCuIn", "space_group": "Pmmm", "property": "relaxed structure and formation energy", "method": {"name": "r²SCAN", "program": "our DFT code", "known_error": "On alloys and other crystals with few anions or none in our tests, it missed measured formation enthalpies by 0.05 eV per atom and volumes by 1.5% on average. Its competing phases and elements may have used any of our builds. Put on one zero, their energies agreed within 0.13 meV per atom in nine of ten, but about one magnetic run in fifty ended in another state."}, "notes": ["A learned potential took the relaxation's first steps, and DFT finished it. No distortion of lower symmetry was looked for, except any that an order of spins or orbitals brings, so the crystal may be unstable against one.", "The values with spin–orbit coupling rest on a further run, with no atom moved. All the others leave it out. In our tests on six compounds, our DFT code and VASP differed by 0.01 eV per atom on average in the coupling's effect on the formation energy.", "The hull is built from a list of measured and predicted phases of these elements, in the same method. Most of those were relaxed by a learned potential and then loosely by DFT, which in a few left the potential's cell as it was.", "In our tests the cohesive energies of 22 transition metals missed by 0.4 eV per atom on average, and a compound carries its elements' errors in proportion.", "The states at the Fermi level are averaged over about 0.1 eV.", "The formation energy is relative to fcc Pd (ferromagnetic in r²SCAN, unlike the real metal; the moments lower that metal by about 10 meV per Pd atom), fcc Pt, fcc Cu and tetragonal In."], "values": {"formation_energy_eV_per_atom": -0.434, "energy_above_hull_meV_per_atom": 17, "cohesive_energy_eV_per_atom": 4.45, "band_gap_eV": 0.0, "states_at_fermi_level_per_eV_per_atom": 0.21, "unenhanced_sommerfeld_coefficient_mJ_per_K2_per_mol_of_atoms": 0.51, "density_g_per_cm3": 13.0, "volume_Å3_per_atom": 15.32, "magnetic_order": "none", "formation_energy_with_spin_orbit_eV_per_atom": -0.417, "band_gap_with_spin_orbit_eV": 0.0, "states_at_fermi_level_with_spin_orbit_per_eV_per_atom": 0.22, "dimensions_of_bonding": 3, "is_polar": false, "nearest_neighbours_Å": {"Pd–In": 2.74, "Pt–Cu": 2.74}, "neighbours": {"Pd": "4 In at 2.74 Å, 4 Cu at 2.76 Å and 4 Pt at 2.87 Å [cuboctahedron]", "Pt": "4 Cu at 2.74 Å, 4 In at 2.76 Å and 4 Pd at 2.87 Å [cuboctahedron]", "Cu": "4 Pt at 2.74 Å, 4 Pd at 2.76 Å and 4 In at 2.87 Å [cuboctahedron]", "In": "4 Pd at 2.74 Å, 4 Pt at 2.76 Å and 4 Cu at 2.87 Å [cuboctahedron]"}, "shortest_distances_of_other_pairs_Å": {"Pd–Pd": 3.71, "Pt–Pt": 3.71, "Cu–Cu": 3.71, "In–In": 3.71}, "lowest_mixture_of_other_formulas": [{"formula": "Pd2CuIn", "space_group": "I4/mmm", "share_of_atoms": 0.5, "formation_energy_eV_per_atom": -0.442, "structure_is_from": "OQMD"}, {"formula": "Pt2CuIn", "space_group": "I4/mmm", "share_of_atoms": 0.5, "formation_energy_eV_per_atom": -0.44, "structure_is_from": "OQMD"}], "energy_above_that_mixture_meV_per_atom": 7}, "structure": {"cell": {"a": 3.714, "b": 4.037, "c": 4.087}, "sites": [["Pd", "1a", 0, 0, 0], ["Pt", "1g", 0, 0.5, 0.5], ["Cu", "1d", 0.5, 0, 0.5], ["In", "1f", 0.5, 0.5, 0]], "relaxed_in": "r²SCAN", "before_relaxation": {"source": "a calculated one from the Alexandria database", "space_group": "Pmmm", "cell": {"a": 3.771, "b": 4.076, "c": 4.124}, "sites": [["Pd", "1a", 0, 0, 0], ["Pt", "1g", 0, 0.5, 0.5], ["Cu", "1d", 0.5, 0, 0.5], ["In", "1f", 0.5, 0.5, 0]]}}, "notes_on_the_results": {"notes": ["The crystal lies 17 meV per atom above another structure of this formula, one from OQMD in space group I-4m2. That structure has a formation energy of −0.451 eV per atom and 15.3 Å³ per atom, and is listed with 4 atoms in its primitive cell. On its own mesh of k-points, that structure's gap is zero in r²SCAN.", "No lower state came from starting with parallel spins.", "Its electrons could fill whole bands, but these overlap the next by at least 1.60 eV."]}, "run_times": {"relaxation_and_ground_state": ["The learned potential PET-MAD, first guess at the structure, which DFT may not use (4 atoms): 10 s on 4 vCPUs (Intel Xeon).", "Our DFT code, r²SCAN single point, 4 runs (4 atoms): from 5 s (128 k-points, spin-polarised) to 9 s (504 k-points, spin-polarised, light settings) on 4 vCPUs, summing to 28 s.", "Our DFT code, r²SCAN relaxation (4 atoms, 588 k-points, 6 steps): 19 s on 4 vCPUs (Intel Xeon).", "Our DFT code, r²SCAN relaxation (4 atoms, 3,432 k-points, 5 steps): 15 s on 16 vCPUs (AMD EPYC).", "Our DFT code, r²SCAN single point with band energies (4 atoms, 686 k-points, bands at 527 k-points): 12 s on 4 vCPUs (Intel Xeon).", "Our DFT code, r²SCAN single point with density of states (4 atoms, 2,304 k-points): 29 s on 4 vCPUs (Intel Xeon).", "Our DFT code, r²SCAN+SOC single point with density of states (4 atoms, 2,304 k-points): 19 s on 16 vCPUs (AMD EPYC).", "Together these used 16 vCPU-minutes."]}}